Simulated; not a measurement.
{"property": "binding energies and charge levels of a defect pair", "host": "wurtzite GaN", "formula": "GaN", "space_group": "P6_3mc", "defect": "Be on a site of Ga next to O on a site of N", "symbol": "Be_Ga–O_N", "method": "The defects' values and the gaps are calculated by DFT, and not measured. The main ones are the hybrid HSE06's, with r²SCAN's beside them where those were obtained. The program is the DFT code, a plane-wave PAW code, at 420 eV, with one mean-value k-point in each supercell. In every functional the cell is held at r²SCAN's lattice, and the host's sites and the distances between them are r²SCAN's. At each charge r²SCAN relaxed many starts in the small cell (sites, bonds made or broken, spins and random moves), and the best of those in the main cell. HSE06 then relaxed the best few at the charges that might be stable, with further starts where a carrier might settle on one atom. Charged cells have Kumagai and Oba's correction (Phys. Rev. B 89, 195205), by our own code, with the static permittivity. Band edges are the perfect crystal's in the same functional, a hybrid's from a coarse mesh plus r²SCAN's change to a fine one, and they aren't shifted to the measured gap. As a check of the size, r²SCAN's lowest structures were relaxed again in the large cell. There is no spin–orbit coupling, dispersion term or vibrational energy. Each run's spin is collinear and fixed. Open shells with no net spin were tried only on dangling bonds in a covalent crystal, or where some moments had turned over by themselves. Holes on separate anions were mostly tried only with parallel spins, so their net spin is undecided.", "known_error": "Against 60 measured levels of pairs, most of them in Si and none a deep one in an oxide, this method's HSE06 missed by 0.09 eV on average and by at most 0.42, so close levels or spins may be in the wrong order, and 14 of the 60 came out metastable or at or beyond a band's edge. Against 18 measured binding energies HSE06 missed by 0.21 eV on average and by at most 0.74, nearly always binding too strongly. Other functionals' values weren't checked against measurements. Levels in wide-gap oxides and nitrides are probably less sure, since they move with the share of exact exchange. The large cell moved about 95% of r²SCAN's levels and bindings by 0.09 eV or less, though it tends to move a layered host's further. Searching 61 defects again, with three times the random moves, found a lower state in HSE06 for 5 of them, by 0.2 to 0.5 eV, and at 7 of 183 stable charges.", "definitions": "The two parts are nearest neighbours of their kinds of site, and an interstitial lies beside its partner or on an atom beside it. A binding energy is the separate parts' energy less the pair's, so it's positive where they attract. At a fixed charge the parts share it in the cheapest way that their counted states allow, which may leave a hole (h⁺) or an electron (e⁻) to the crystal. At a given Fermi level each has its own stable charge, and electrons come and go at that level. A neutral defect is the lowest of its neutral state and its charged ones with their carriers given to the crystal, at the band's edge or self-trapped. Each charge has the lowest sites, shape and spin that were found for it, so a level may join states on unlike sites. Levels are thermodynamic. Stable charges, structures and unlabelled values are HSE06's. A level at or just beyond an edge is of a localised state, and may lie inside the real gap, above all where HSE06's is too narrow. Another functional's values are for the same charges, from its own valence band, and may lie outside its own gap. They're left out where no such state was obtained in it, or its lowest isn't counted. A state isn't counted if a carrier has over 30% of its weight spread on the far half of the atoms, so shallow, hydrogen-like levels are missing, and such a donor or acceptor shows as charged across the gap. Nor is one in which the host breaks down at an extreme charge, by joining its anions with more holes than the parts bring or by further atoms leaving their sites, though most that have a milder charge's shape do count, as do most pairs with v_O at +2. Such states weren't searched in full. A state's energy is its cell's less the perfect cell's, with its electrons exchanged at the valence band's top and no reservoir for its atoms. Its nearest atoms are in Å from its middle. An atom's moment is the spin in its share of the cell, which can be a neighbour's dangling bond's. A small v is a vacancy.", "notes_with_values_in_HSE06_unless_they_name_another_method": [], "band_gap_eV": {"HSE06": 3.2, "r2SCAN": 2.35}, "binding_energies": {"at_fixed_charge": [{"reaction": "Be_Ga(-1) + O_N(+1) → Be_Ga–O_N(0)", "binding_eV": {"HSE06": 0.92, "r2SCAN": 0.87, "r2SCAN_in_the_large_cell": 0.87}}], "by_fermi_level_in_HSE06": [{"fermi_level": "the valence band's top", "reaction": "Be_Ga(0) + O_N(+1) + e⁻ → Be_Ga–O_N(0)", "binding_eV": {"HSE06": 0.51}}, {"fermi_level": "mid-gap", "reaction": "Be_Ga(-1) + O_N(+1) → Be_Ga–O_N(0)", "binding_eV": {"HSE06": 0.92}}, {"fermi_level": "the conduction band's bottom", "reaction": "Be_Ga(-1) + O_N(+1) → Be_Ga–O_N(0)", "binding_eV": {"HSE06": 0.92}}], "between_neutral_defects_in_HSE06": {"binding_eV": {"HSE06": 3.71}, "with_their_carriers_in_the_crystal": ["O_N(+1)"]}, "further_apart_in_r2SCAN": {"charge": 0, "about": "Some pairings beyond nearest neighbours, on the nearest pair's kinds of site, each relaxed once at its spin, with no search. A negative energy means that it's bound more strongly.", "pairings": [{"sites_apart_Å": 3.23, "energy_above_the_nearest_pair_eV": {"r2SCAN": 0.4}}, {"sites_apart_Å": 3.73, "energy_above_the_nearest_pair_eV": {"r2SCAN": 0.47}}, {"sites_apart_Å": 3.74, "energy_above_the_nearest_pair_eV": {"r2SCAN": 0.47}}, {"sites_apart_Å": 4.54, "energy_above_the_nearest_pair_eV": {"r2SCAN": 0.51}}]}}, "stable_charges_in_HSE06": [0], "charge_transition_levels": [], "parts_alone": {"Be_Ga": {"stable_charges_in_HSE06": [0, -1], "charge_transition_levels": [{"transition": "(0/-1)", "above_valence_band_eV": {"HSE06": 0.41, "r2SCAN": -0.09}, "below_conduction_band_in_HSE06_eV": 2.79}]}, "O_N": {"stable_charges_in_HSE06": [1], "charge_transition_levels": []}}, "states": [{"method": "HSE06", "charge": 1, "stable_for_fermi_levels_eV": null, "net_spin_μB": 1, "structure": "One Be lies 0.42 Å from a 4-fold site of Ga, with 2 N at 1.68 Å and 1 O at 1.75 Å. One O lies on a 4-fold site of N, with 1 Be at 1.75 Å and 3 Ga at 2.04 to 2.07 Å. Those two atoms are 1.75 Å apart. Its largest moments, in μB, are 0.79 on N.", "energy_eV": {"HSE06": 3507.184}, "of_which_Kumagai_Oba_correction_eV": 0.072}, {"method": "HSE06", "charge": 0, "stable_for_fermi_levels_eV": [0.0, 3.2], "net_spin_μB": 0, "structure": "One Be lies 0.33 Å from a 4-fold site of Ga, with 3 N at 1.73 Å. One O lies on a 4-fold site of N, with 3 Ga at 1.94 Å and 1 Be at 2.40 Å. Those two atoms are 2.40 Å apart.", "energy_eV": {"HSE06": 3506.789}, "of_which_Kumagai_Oba_correction_eV": 0, "nearest_atoms": ["Be 0.00 0.00 -1.20", "O 0.00 0.00 1.20", "N -1.48 -0.85 -1.49", "N 1.48 -0.85 -1.49", "N 0.00 1.71 -1.49", "Ga -1.62 -0.93 1.74", "Ga 1.62 -0.93 1.74", "Ga 0.00 1.87 1.74"]}], "search": {"charges_tried": [-2, -1, 0, 1, 2], "r2SCAN_relaxations_in_the_small_cell": 239, "r2SCAN_relaxations_in_the_main_cell": 15, "HSE06_relaxations": 4}, "host_crystal": {"lattice": "relaxed in r²SCAN", "primitive_cell_Å": ["3.1830 0.0000 0.0000", "-1.5915 2.7566 0.0000", "0.0000 0.0000 5.1833"], "atoms_Å": ["Ga 0.0000 1.8377 0.0001", "Ga 1.5915 0.9189 2.5917", "N 0.0000 1.8377 1.9530", "N 1.5915 0.9189 4.5447"], "static_permittivity_in_r2SCAN_xx_yy_zz": [9.6, 9.6, 10.6], "supercells": {"small": {"atoms": 72, "nearest_image_Å": 9.9}, "main": {"atoms": 156, "nearest_image_Å": 12.6, "matrix": [[3, -1, 1], [-2, -3, 2], [1, -2, -2]], "k_point": [0.23, 0.27, 0.25]}, "large": {"atoms": 312, "nearest_image_Å": 16.4}}}, "run_times": ["search of many r²SCAN relaxations, four at a time, in the small cell, 9 runs (72 atoms): 660 to 1,269 s each on 16 vCPUs (AMD EPYC).", "r²SCAN relaxation, in the main cell, 21 runs: 49 to 347 s each on 8 vCPUs (AMD EPYC).", "HSE06 band edges, in the primitive cell (4 atoms): 11 s on 32 vCPUs (AMD EPYC).", "r²SCAN band edges, in the primitive cell, 2 runs (4 atoms): 6 to 9 s each on 32 vCPUs (AMD EPYC).", "HSE06 relaxation, in the main cell, 5 runs: 6 to 37 s each on one H100.", "r²SCAN relaxation, in the large cell: 58 s on 32 vCPUs (AMD EPYC).", "r²SCAN relaxation, in the large cell: 6 s on one H100."]}